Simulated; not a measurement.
{"formula": "La4CoSb", "space_group": "P2_1/m", "property": "electric field gradients and quadrupole couplings", "method": {"name": "r²SCAN", "program": "dft", "known_error": "These runs use the DFT code's usual PAW data, as the ground state did."}, "notes": ["The gradients are for atoms at rest. Vzz is the tensor's principal value of largest size. A coupling is the size of eQVzz/h, for the isotope's tabulated quadrupole moment Q (Stone, IAEA, INDC(NDS)-0833, 2021). A site's number counts its element's sites in the structure's order.", "Spin–orbit coupling is left out, which can move the gradients at and beside Sb. In our tests it moved some heavy elements' by next to nothing, and Bi's in Bi₂Se₃ by over half.", "At La1, La2, La3 and Co, a coarser mesh of k-points may change the gradient by up to a quarter, or by 0.04 × 10²¹ V/m² where it is small.", "The gradients are those of the magnetic state, whose order, uneven filling of the orbitals or slight distortion can give a site a gradient or an asymmetry that the structure's symmetry forbids. Where it makes a site's atoms differ, the largest is given. An NQR line leaves out the hyperfine field of that order, which would split it.", "The remaining notes are on the crystal's structure and ground state.", "r²SCAN puts the magnetic metals Cr, Fe and Co too low in energy beside many of their compounds, so one that has been made can seem unstable, most of all where that element is among its competing phases."], "caution": "The crystal's structure or ground state is in some doubt; see the notes after the results.", "structure": {"cell": {"a": 6.36, "b": 7.049, "c": 8.452, "beta": 97.88}, "sites": [["La", "2e", 0.0712, 0.25, 0.0574], ["La", "2e", 0.8332, 0.25, 0.611], ["La", "4f", 0.4081, 0.4983, 0.7884], ["Co", "2e", 0.6446, 0.25, 0.9286], ["Sb", "2e", 0.2784, 0.25, 0.4419]], "relaxed_in": "r²SCAN", "starting_structure": "a calculated one from the Alexandria database"}, "values": {"sites": {"La1": {"Vzz_1e21_V_per_m2": -11.1, "asymmetry": 0.09, "isotope": "139La", "quadrupole_coupling_size_MHz": 55.3, "highest_NQR_line_MHz": 11.8}, "La2": {"Vzz_1e21_V_per_m2": -7.24, "asymmetry": 0.15, "isotope": "139La", "quadrupole_coupling_size_MHz": 36.0, "highest_NQR_line_MHz": 7.71}, "La3": {"Vzz_1e21_V_per_m2": 19.4, "asymmetry": 0.52, "isotope": "139La", "quadrupole_coupling_size_MHz": 96.7, "highest_NQR_line_MHz": 20.1}, "Co": {"Vzz_1e21_V_per_m2": -7.85, "asymmetry": 0.66, "isotope": "59Co", "quadrupole_coupling_size_MHz": 79.8, "highest_NQR_line_MHz": 16.3}, "Sb": {"Vzz_1e21_V_per_m2": -6.32, "asymmetry": 0.03, "Vzz_axis": "along c", "isotope": "121Sb", "quadrupole_coupling_size_MHz": 83.0, "highest_NQR_line_MHz": 24.9}}}, "ground_state": {"method": "r²SCAN", "program": "dft", "energy_above_hull_meV_per_atom": 79, "magnetic_order": "antiferromagnetic"}, "notes_on_the_results": {"notes": ["The remaining notes are on the crystal's structure and ground state.", "Only some starts reach its moments, and DFT often gives such a metal moments that the real one lacks, so this one's may not be real."]}, "run_times": {"this_property": ["r²SCAN single point with electric field gradients (12 atoms, 560 k-points, spin-polarised): 9.4 min on 16 vCPUs (Intel Xeon).", "r²SCAN single point with electric field gradients on a coarser k-mesh as a check (12 atoms, 240 k-points, spin-polarised): 3.2 min on 16 vCPUs (Intel Xeon).", "Together these used 3.4 vCPU-hours."]}}